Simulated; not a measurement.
{"formula": "Cs2KTlBr6", "space_group": "Fm-3m", "property": "spin–orbit splittings at the band edges", "method": {"name": "r²SCAN with spin–orbit coupling", "program": "dft", "known_error": "In our tests on 11 semiconductors with no atom heavier than tellurium, r²SCAN's split-off energies were typically 5% under the measured ones (in Carrier and Wei, arXiv:cond-mat/0403409), while its gaps are usually too narrow, and its spin splittings have had only one test against measurement (Sakano et al., arXiv:1205.3005)."}, "notes": ["The bands, and so the gap, were made self-consistent with spin–orbit coupling, with no atom moved.", "The crystal has an inversion, which with time reversal keeps every level twofold, so no band's spins are split.", "The remaining notes are on the crystal's structure and ground state.", "The gap of a halide in r²SCAN+rVV10 is typically 25 to 35% too narrow, by our tests."], "caution": "Some of these results are doubtful; see the notes after them.", "values": {"r²SCAN_gap_without_the_coupling_eV": 1.93, "r²SCAN_gap_with_the_coupling_eV": 1.85, "valence_top_at": "Γ", "conduction_bottom_at": "Γ", "valence_spin_splitting_meV": 0, "valence_spin_splitting_coefficient_α_eV_Å": 0, "conduction_spin_splitting_meV": 0, "conduction_spin_splitting_coefficient_α_eV_Å": 0}, "structure": {"cell": {"a": 11.552}, "sites": [["Cs", "8c", 0.25, 0.25, 0.25], ["K", "4a", 0, 0, 0], ["Tl", "4b", 0.5, 0.5, 0.5], ["Br", "24e", 0.2636, 0, 0]], "relaxed_in": "r²SCAN+rVV10", "starting_structure": "a calculated one from the Materials Project"}, "ground_state": {"method": "r²SCAN+rVV10", "program": "dft", "energy_above_hull_meV_per_atom": 34, "magnetic_order": "none"}, "notes_on_the_results": {"notes": ["Without the coupling, the valence edge at Γ is a threefold level. With it, the second pair of levels there lies under 1 meV lower than the first, and the third 291 meV lower. The closest fit to one threefold level has a split-off energy of 291 meV. That doesn't count as a value, since without the coupling another level lies 354 meV lower, and the coupling here may be strong enough to mingle the two.", "Without the coupling, the conduction edge isn't a threefold level that lies clear of the other bands, so it gets no split-off energy."]}, "run_times": {"this_property": ["r²SCAN single point, 2 runs (10 atoms): 3 s (3×3×3 k-mesh) and 7 s (5×5×5 k-mesh) on 4 vCPUs.", "r²SCAN single point with band energies, 2 runs (10 atoms, 3×3×3 k-mesh): 3 s (bands at 2 k-points) and 5 s (bands at 22 k-points) on 4 vCPUs (AMD EPYC).", "r²SCAN+SOC single point with band energies (10 atoms, 3×3×3 k-mesh, with a search for the band edges over many further k-points): 9 s on 16 vCPUs (Intel Xeon).", "Together these used 3.6 vCPU-minutes."]}}